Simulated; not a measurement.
{"formula": "Cr6AlSi", "space_group": "Pm-3", "property": "optical response and colour of a metal", "method": {"name": "r²SCAN", "program": "dft", "known_error": "In our tests on 21 metals, its reflectance near 633 nm missed the measured one by 4 percentage points in the median, but by 19 to 28 in copper, TiN and AuAl₂, and in an earlier test by 38 in VN."}, "notes": ["The spectrum is that of independent particles, without local fields or spin–orbit coupling. The free electrons' damping isn't calculated, but taken as 0.1 eV. The transitions between bands are smeared by 0.1 eV, and their lifetimes, which would smooth peaks and dips, are left out.", "A reflectance is a flat surface's at normal incidence, and the colour is that of its mirror reflection in daylight. They and ε are means over polarisations. The film is free-standing and has that mean ε, and the sunlight is AM1.5G. The sphere is far smaller than the wavelength, and a value for a range is a mean over photon energy. The dip is the lowest clear local minimum from 390 to 750 nm, and its place is only rough.", "These are the figures of the magnetic order that is given, and can change much with that order. The plasma energy and colour can be far off if the moments are false. Its magnetic order, with its orbitals, has less symmetry than the structure, and so adds to any difference between polarisations. Domains, or warmth, would average that part out.", "The lowest plasmon is taken as the first energy at which ε₁ rises through zero with an ε₂ under 2, or under 5 if that zero is sharp. The strongest peak of energy loss can lie far higher. Over 8 eV ε₁ often grazes zero, so the plasmon can be many eV wide, and another zero could have counted. Its energy hasn't been tested against measurement.", "The remaining notes are on the crystal's structure and ground state.", "r²SCAN puts the magnetic metals Cr, Fe and Co too low in energy beside many of their compounds, so one that has been made can seem unstable, most of all where that element is among its competing phases.", "r²SCAN can give a metal moments that are too large, or that the real one lacks, and can choose the wrong order."], "caution": "The crystal's structure or ground state is in some doubt; see the notes after the results.", "values": {"unscreened_plasma_energy_of_free_electrons_eV": 2.8, "lowest_plasmon_eV": 20.12, "interband_onset_eV": null, "reflectance_percent": {"450 nm": 57, "550 nm": 54, "633 nm": 56, "650 nm": 57}, "permittivity_at_633_nm": {"ε1": 5.2, "ε2": 28}, "dip_in_reflectance": {"wavelength_nm": 580, "reflectance_percent": 53}, "interband_ε2": {"0.5 eV": 59, "0.75 eV": 31, "1 eV": 29, "1.25 eV": 34, "1.5 eV": 34, "2 eV": 26, "3 eV": 24, "5 eV": 9.9}, "colour_CIELAB": {"L*": 79, "a*": 2, "b*": -2, "C*": 2}, "sunlight_absorbed_by_an_opaque_piece_percent": 43, "daylight_through_a_10_nm_film_percent": 17, "width_of_hyperbolic_range_eV": null, "absorption_of_a_small_sphere_in_water_um2_per_um3": {"400 to 700 nm": 9.1, "700 to 1350 nm": 3.4}, "mean_interband_ε2_from_800_to_2500_nm": 35}, "structure": {"cell": {"a": 4.63}, "sites": [["Cr", "6f", 0.2549, 0, 0.5], ["Al", "1a", 0, 0, 0], ["Si", "1b", 0.5, 0.5, 0.5]], "relaxed_in": "r²SCAN", "starting_structure": "a calculated one from the Alexandria database"}, "ground_state": {"method": "r²SCAN", "program": "dft", "energy_above_hull_meV_per_atom": 101, "magnetic_order": "antiferromagnetic"}, "notes_on_the_results": {"notes": ["The mean ε₁ first rises through zero at 0.29 eV, but with an ε₂ of 69 that is too damped to count as a plasmon. The lowest zero that is sharp, or has little loss, is the plasmon at 20.12 eV.", "Up to 8 eV, the mean ε₂ of the transitions between bands has local peaks of 60 at 0.5 eV and 37 at 1.4 eV. It is already over 1 at 0.3 eV, the lowest energy that is looked at, so no onset is given. A clear window, in which it stays under 1 just above the plasmon, is looked for only where the plasmon lies under 5 eV.", "At 633 nm, depending on the polarisation, the reflectance runs from 50 to 60%, a contrast of 9 points by the unrounded values.", "The absorption of a small sphere of it in water has no strong, clear peak between 0.5 and 5 eV, but rises to 53 μm² per μm³ by 5 eV. The sphere's plasmon needs ε₁ near −3.5 and a small ε₂.", "From 2.80 eV to 3.30 eV, ε₁ is negative for one polarisation and positive for another, and that is the widest of several such stretches. But to count as hyperbolic it has to be larger in size than ε₂ in both, and no such range is 0.05 eV wide. Within that stretch it comes nearest at 3.03 eV, where ε is −3.1 + 22i at 45° from b and 4.2 + 28i at 55° from a.", "The order of its spins splits polarisations that the structure makes alike, so its contrast between polarisations and any hyperbolic range may owe something to that order, and aren't given as values.", "The remaining notes are on the crystal's structure and ground state.", "In its magnetic order, a distortion strains the crystal by up to 1.0%, which is averaged out in the structure that is given."]}, "run_times": {"this_property": ["r²SCAN single point with independent-particle optics (8 atoms, 896 k-points, 111 bands, k·p interpolation between the k-points, spin-polarised): 1.7 min on 16 vCPUs (AMD EPYC)."]}}